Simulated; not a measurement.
{"material": "amorphous Al₁₄Ta₉Te₇₇ oxide", "family": "optical oxide films and glasses", "design": {"base": "Te", "second": "Ta", "second_percent": 9, "third": "Al", "third_percent": 14, "fourth": null, "fourth_percent": 0}, "nominal_atomic_percent": {"Al": 4.71, "O": 66.39, "Ta": 3.03, "Te": 25.88}, "method": "One cell of this glass, which learned potentials quenched from the melt and DFT then relaxed. One cell's values scatter about the glass's. Springs kept the hot anions from pairing. So fast a quench leaves more disorder than a real glass has, and the composition may really crystallise or unmix. VASP then calculated the cells in r²SCAN+rVV10 at one k-point, without spin. A cell counts as relaxed if no force is over 0.15 eV/Å. A learned potential proposes how the ions follow a strain or a field, and directions in which it slides are pinned. That can leave one cell's modulus a fifth too high. The moduli are Voigt's averages, an upper bound. Neighbours are counted within 1.32 times the cation's usual distance to its three nearest anions, and their means are over the cations. The mean bond length averages each kind of bond's median. The formation energy is from the elements' crystals and molecules, whose runs had their own cutoff and k-meshes, with no correction. The electrons' responses are plain r²SCAN's. The spectrum is of independent electrons on a finer mesh, with the empty bands raised by HSE06's shift. Tauc's line is fitted where α is 30,000 to 200,000 per cm, and no gap is given where it ends well below the cells' lowest transitions. The index is at 633 nm, from ε∞ in a finite field, with that spectrum's dispersion.", "check_against_measurements": {"summary": "Against measurements on dense films and bulk glasses of oxides and oxynitrides, this method's mean error, and its root-mean-square error in a change, were: density 1% low and 5% (45 cases); Young's modulus 18% low and 21% (29 cases); index 1% high and 3% (34 cases); dielectric constant κ 3% low and 37% (76 cases); Tauc gap 13% low and 23% (31 cases, and 1 with no value). Over amorphous materials of all sorts, they were 1% high and 2% for 50 bond lengths, and 1% high and 13% for 53 coordination numbers. No formation energy or thermal conductivity was compared.", "properties": {"density": {"bar": "met", "least_change_taken_as_resolved": "12%"}, "Young's modulus": {"bar": "missed, with an error in a change of 21% (23% among films), against a bar of 11% and 64% for predicting no change", "least_change_taken_as_resolved": "26%"}, "refractive index": {"bar": "missed, with an error in a change of 4.1% among films, against a bar of 3.5% and 19% for predicting no change", "least_change_taken_as_resolved": "7%"}, "dielectric constant κ": {"bar": "missed, with an error in a change of 37% (45% among films), against a bar of 15% and 90% for predicting no change", "least_change_taken_as_resolved": "57%"}, "Tauc gap": {"bar": "missed, with an error in a change of 23%, against a bar of 9% and 39% for predicting no change", "least_change_taken_as_resolved": "26%"}, "mean bond length": {"bar": "missed, with an error in a change of 2.7% among films, against a bar of 2% and 22% for predicting no change", "least_change_taken_as_resolved": "4%"}, "mean coordination number": {"bar": "missed, with an error in a change of 13% (15% among films), against a bar of 10% and 69% for predicting no change", "least_change_taken_as_resolved": "17%"}}}, "atoms_in_the_cell": {"Al": 5, "O": 67, "Ta": 3, "Te": 26}, "density_g_per_cm3": 5.528, "youngs_modulus_gpa": 57.568, "mean_coordination": 4.324, "mean_bond_length_angstrom": 1.942, "formation_energy_ev_per_atom": -1.556, "static_dielectric_constant": 20.427, "refractive_index": 2.099, "tauc_gap_ev": 3.738, "bulk_modulus_gpa": 36.398, "shear_modulus_gpa": 23.281, "electronic_dielectric_constant": 4.174, "hse06_gap_between_levels_at_gamma_ev": 3.581, "failures": [], "structure_from_the_learned_potential": {"cubic_cell_side_angstrom": 11.345, "positions_angstrom": {"Al": [[2.581, 10.578, 2.217], [9.4, 7.509, 0.391], [3.616, 2.726, 11.154], [5.514, 9.559, 9.697], [4.707, 4.453, 9.311]], "O": [[2.643, 0.89, 2.849], [0.148, 1.67, 5.754], [3.764, 10.026, 0.919], [2.921, 3.456, 1.442], [2.918, 1.15, 0.021], [2.546, 8.368, 5.413], [6.678, 6.731, 3.748], [8.415, 0.365, 4.16], [2.31, 5.879, 0.69], [0.6, 6.593, 7.41], [5.107, 7.006, 6.662], [1.258, 10.574, 0.883], [6.027, 8.727, 11.166], [5.492, 9.424, 7.907], [1.437, 7.27, 2.805], [5.253, 8.871, 5.112], [5.538, 0.715, 3.749], [9.037, 1.203, 9.551], [6.564, 4.209, 5.246], [11.276, 10.082, 5.831], [9.6, 8.437, 9.965], [0.14, 4.064, 0.115], [11.094, 7.047, 0.561], [8.552, 0.529, 6.972], [5.029, 11.265, 10.004], [1.995, 3.301, 3.766], [8.92, 2.636, 5.016], [6.467, 4.925, 9.455], [8.687, 5.169, 4.199], [7.155, 11.062, 1.558], [8.513, 6.279, 10.745], [7.336, 7.774, 8.575], [10.355, 10.597, 8.68], [9.678, 8.431, 7.182], [2.997, 1.702, 6.581], [4.837, 2.526, 9.752], [10.399, 4.589, 6.389], [3.894, 9.884, 3.33], [1.606, 3.966, 6.925], [9.003, 2.102, 2.099], [7.093, 1.82, 11.257], [6.089, 6.03, 0.843], [7.742, 9.104, 3.191], [1.264, 10.046, 3.373], [4.118, 7.429, 1.604], [8.411, 3.167, 7.564], [8.176, 6.108, 6.809], [2.947, 5.777, 5.941], [4.539, 4.346, 11.168], [7.408, 10.448, 9.715], [1.368, 11.136, 7.676], [2.416, 3.41, 9.898], [4.672, 4.9, 2.953], [9.86, 0.101, 0.344], [4.516, 3.943, 7.628], [0.34, 2.112, 1.668], [3.838, 8.804, 9.792], [4.867, 1.926, 1.315], [3.768, 5.991, 9.353], [6.472, 10.757, 5.823], [8.894, 9.244, 0.685], [10.742, 3.684, 3.551], [0.408, 1.252, 10.327], [10.739, 3.443, 9.082], [1.482, 7.527, 9.938], [8.756, 6.769, 1.951], [10.28, 8.737, 3.048]], "Ta": [[4.178, 5.553, 1.26], [8.576, 4.442, 6.068], [9.156, 10.367, 10.202]], "Te": [[1.817, 11.284, 10.58], [6.539, 8.387, 6.785], [7.258, 4.944, 11.143], [1.548, 0.47, 5.894], [6.758, 1.546, 1.834], [5.259, 9.026, 1.503], [0.862, 4.468, 9.744], [3.989, 7.198, 5.013], [9.105, 7.068, 8.424], [6.247, 1.248, 9.561], [8.988, 10.315, 2.322], [3.404, 3.595, 6.211], [8.654, 7.446, 3.693], [7.382, 1.094, 5.584], [0.776, 5.472, 5.979], [4.651, 10.725, 4.866], [3.68, 2.413, 2.979], [0.865, 3.945, 2.286], [10.118, 1.846, 3.722], [2.967, 7.554, 8.718], [0.085, 9.424, 7.591], [0.707, 8.453, 4.12], [1.511, 7.638, 0.679], [6.838, 4.844, 3.493], [10.367, 2.034, 0.116], [9.813, 1.828, 7.926]]}}, "structure_relaxed_by_dft": {"cubic_cell_side_angstrom": 11.503, "positions_angstrom": {"Al": [[2.61, 10.765, 2.329], [9.565, 7.66, 0.303], [3.386, 2.775, 11.161], [5.662, 9.786, 9.74], [4.889, 4.587, 9.66]], "O": [[2.767, 0.85, 3.126], [0.22, 1.684, 5.948], [3.712, 10.223, 0.947], [2.726, 3.126, 1.385], [2.975, 1.089, 11.083], [2.541, 8.366, 5.441], [6.806, 6.822, 3.763], [8.628, 0.313, 4.225], [2.365, 5.986, 0.844], [0.587, 6.658, 7.435], [5.212, 7.075, 6.668], [1.27, 10.97, 1.081], [6.013, 8.94, 11.259], [5.631, 9.491, 7.965], [1.355, 7.383, 2.862], [5.232, 9.032, 5.261], [5.765, 0.659, 3.692], [9.068, 1.155, 9.656], [6.737, 4.323, 5.383], [0.051, 10.201, 5.965], [9.739, 8.56, 10.071], [11.42, 4.184, 0.182], [11.272, 7.195, 0.507], [8.727, 0.521, 7.031], [5.212, 11.49, 10.077], [2.015, 3.316, 3.766], [9.072, 2.646, 5.017], [6.69, 4.72, 9.786], [8.815, 5.182, 4.184], [7.26, 11.235, 1.515], [8.671, 6.402, 10.841], [7.481, 7.788, 8.545], [10.496, 10.714, 8.798], [9.875, 8.564, 7.263], [3.019, 1.845, 6.92], [4.772, 2.631, 9.807], [10.627, 4.587, 6.316], [3.983, 10.015, 3.381], [1.632, 4.07, 6.952], [9.251, 1.988, 2.166], [7.014, 1.907, 11.45], [6.305, 5.972, 0.809], [7.842, 9.209, 3.119], [1.333, 10.133, 3.472], [4.268, 7.65, 1.515], [8.598, 3.17, 7.587], [8.486, 6.14, 6.844], [3.043, 5.794, 5.867], [4.427, 4.275, 11.413], [7.527, 10.415, 9.748], [1.352, 11.31, 7.9], [2.157, 3.572, 10.099], [4.571, 5.018, 2.774], [9.897, 0.079, 0.331], [4.215, 4.455, 8.033], [0.299, 2.121, 1.677], [3.892, 9.133, 9.785], [4.819, 1.68, 1.363], [4.336, 6.324, 10.057], [6.619, 10.867, 5.799], [9.009, 9.38, 0.645], [10.921, 3.682, 3.55], [0.302, 1.295, 10.6], [10.721, 3.48, 9.222], [1.735, 7.513, 10.209], [8.92, 6.909, 1.89], [10.396, 8.897, 3.084]], "Ta": [[4.334, 5.77, 1.124], [8.791, 4.442, 6.104], [9.238, 10.485, 10.282]], "Te": [[1.633, 11.411, 10.808], [6.618, 8.475, 6.794], [7.608, 4.979, 11.388], [1.656, 0.568, 6.167], [6.644, 1.493, 1.899], [5.275, 9.284, 1.429], [0.579, 4.562, 9.961], [4.042, 7.288, 5.047], [9.274, 7.179, 8.437], [6.252, 1.456, 9.723], [9.053, 10.486, 2.266], [3.482, 3.733, 6.501], [8.821, 7.604, 3.615], [7.577, 1.026, 5.622], [0.819, 5.56, 6.003], [4.786, 10.897, 4.855], [3.641, 2.47, 2.962], [0.872, 3.931, 2.279], [10.319, 1.841, 3.798], [3.254, 7.549, 9.084], [0.124, 9.576, 7.727], [0.686, 8.592, 4.204], [1.527, 7.713, 0.802], [6.985, 4.942, 3.615], [10.38, 1.998, 0.273], [9.926, 1.808, 8.099]]}}, "run_times": ["melt and quench on the learned potential PET-MAD-S 1.6 (with VASP's single points, to correct its pressure), 6 runs (96 to 101 atoms): 7,585 to 8,100 s each on 4 vCPUs (AMD EPYC).", "r²SCAN+rVV10 relaxation in VASP, 6 runs (96 to 101 atoms): 400 to 1,027 s each on 16 vCPUs (AMD EPYC, Intel Xeon).", "r²SCAN response to a field in VASP, 4 runs (101 atoms): 1,446 to 1,807 s each on 16 vCPUs (AMD EPYC, Intel Xeon).", "r²SCAN+rVV10 force constants in VASP, 4 runs (101 atoms): 623 to 849 s each on 16 vCPUs (AMD EPYC, Intel Xeon).", "r²SCAN+rVV10 elastic constants in VASP, 6 runs (96 to 101 atoms): 852 to 4,901 s each on 16 vCPUs (AMD EPYC).", "HSE06 levels in VASP, 4 runs (101 atoms): 234 to 732 s each on 16 vCPUs (AMD EPYC).", "r²SCAN optical spectrum in VASP, 4 runs (101 atoms): 400 to 1,090 s each on 16 vCPUs (AMD EPYC, Intel Xeon)."]}